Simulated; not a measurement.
{"series": "Capture at the (-2/-3) level of Mg_Hf in Hf₀.₅Zr₀.₅O₂ in hafnia's polar orthorhombic form, with Hf and Zr in alternate (001) planes, alone and with a neighbouring defect", "what_changes": "the neighbour", "about": "These values are gathered from the members' own records, and the series may have further members that aren't given here. A pair of members is compared in the methods that have both. The methods disagree on it if two put it in opposite orders, each by more than any stated margin, and it's otherwise too close to tell if one is within that margin. Signs are counted likewise. A percentage is null where the mean size is within the margin. Agreement between methods doesn't show that they're right.", "quantities": [{"quantity": "the level above the valence band, in eV", "methods_and_checks": ["DFT, in supercells of 120 to 224 sites, with the screened hybrid HSE06, r²SCAN with 1/ε∞ of exact exchange (DD-r²SCAN), the middle-range hybrid HISS and plain r²SCAN. Each has its own band edges and its own curves, along the line between the two charges' minima. A small v is a vacancy. HSE06's levels passed their lab check, missing 55 measured ones, mostly in Si, Ge and GaN, by 0.13 eV on average (10% of the gap), while HISS's and r²SCAN's failed it. HSE06's differences within a host missed by 0.14 eV, nearly their own mean size, its only three in oxides were about 0.4 eV too shallow, and no gate oxide or silicon nitride was checked."], "members": [{"member": "Mg_Hf–H_i", "note": "-2 is never the stable charge. Its own record has further notes.", "HSE06": 3.29, "DD-r²SCAN": 3.62, "HISS": 3.87, "r²SCAN": 2.5}, {"member": "Mg_Hf–N_O", "note": "It lies on site 4 of O's 4 kinds (2 Hf and 2 Zr at a mean 2.19 Å in the crystal). -2 is never the stable charge. Its own record has further notes.", "HSE06": 2.43, "DD-r²SCAN": 2.89, "HISS": 3.14, "r²SCAN": 1.73}, {"member": "Mg_Hf–Mg_Hf", "note": "-3 is never the stable charge. Its own record has further notes.", "HSE06": 2.31, "DD-r²SCAN": 2.42, "HISS": 2.81, "r²SCAN": 1.28}, {"member": "Al_Hf–Mg_Hf", "note": "-2 is never the stable charge. Its own record has further notes.", "HSE06": 1.62, "DD-r²SCAN": 2.05, "HISS": 2.21, "r²SCAN": 0.93}, {"member": "Al_Zr–Mg_Hf", "note": "-2 is never the stable charge. Its own record has further notes.", "HSE06": 1.57, "DD-r²SCAN": 2.01, "HISS": 2.18, "r²SCAN": 0.83}, {"member": "Mg_Hf–Sc_Hf", "note": "-2 is never the stable charge. Its own record has further notes.", "HSE06": 1.39, "DD-r²SCAN": 1.83, "HISS": 2.0}, {"member": "Mg_Hf–Ti_Hf", "note": "Its own record has further notes.", "HSE06": 4.16, "DD-r²SCAN": 4.44, "HISS": 4.37, "r²SCAN": 3.72}, {"member": "Ga_Hf–Mg_Hf", "note": "-2 is never the stable charge. Its own record has further notes.", "HSE06": 1.41, "DD-r²SCAN": 1.86}, {"member": "Mg_Hf–Sr_Hf", "note": "-3 is never the stable charge. Its own record has further notes.", "HSE06": 2.27, "DD-r²SCAN": 2.43, "HISS": 2.86, "r²SCAN": 1.24}, {"member": "Mg_Hf–Y_Hf", "note": "-2 is never the stable charge. Its own record has further notes.", "HSE06": 1.39, "DD-r²SCAN": 1.84, "HISS": 2.01, "r²SCAN": 0.71}, {"member": "La_Hf–Mg_Hf", "note": "-2 is never the stable charge. Its own record has further notes.", "HSE06": 1.46, "DD-r²SCAN": 1.83, "HISS": 1.94, "r²SCAN": 0.81}, {"member": "Mg_Hf–Ta_Hf", "note": "-3 is never the stable charge. Its own record has further notes. It's outside the gap in r²SCAN.", "HSE06": 5.38, "DD-r²SCAN": 5.84, "HISS": 6.24, "r²SCAN": 4.51}, {"member": "Mg_Hf–W_Hf", "note": "Its own record has further notes.", "HSE06": 4.92, "DD-r²SCAN": 5.25, "HISS": 5.55, "r²SCAN": 4.19}]}, {"quantity": "the mean of the two charges' relaxation energies, in eV", "methods_and_checks": ["DFT, in supercells of 120 to 224 sites, with the screened hybrid HSE06, r²SCAN with 1/ε∞ of exact exchange (DD-r²SCAN), the middle-range hybrid HISS and plain r²SCAN. Each has its own band edges and its own curves, along the line between the two charges' minima. A small v is a vacancy. These missed their lab check: 20 in HSE06, mostly in GaN, were too large by 0.17 eV on average (53% of their mean), as an offset and not a factor, though changes within a host were good to 28%."], "members": [{"member": "Mg_Hf–H_i", "note": "-2 is never the stable charge. Its own record has further notes. HSE06's, HISS's and r²SCAN's rest on an extended curve.", "HSE06": 2.7, "DD-r²SCAN": 2.76, "HISS": 3.04, "r²SCAN": 2.43}, {"member": "Mg_Hf–N_O", "note": "It lies on site 4 of O's 4 kinds (2 Hf and 2 Zr at a mean 2.19 Å in the crystal). -2 is never the stable charge. Its own record has further notes.", "HSE06": 1.21, "DD-r²SCAN": 1.26, "r²SCAN": 1.09}, {"member": "Mg_Hf–Mg_Hf", "note": "-3 is never the stable charge. Its own record has further notes. HSE06's, DD-r²SCAN's, HISS's and r²SCAN's rest on an extended curve.", "HSE06": 3.63, "DD-r²SCAN": 3.78, "HISS": 4.34, "r²SCAN": 2.89}, {"member": "Al_Hf–Mg_Hf", "note": "-2 is never the stable charge. Its own record has further notes. r²SCAN's rests on an extended curve.", "HSE06": 1.59, "DD-r²SCAN": 1.66, "HISS": 1.8, "r²SCAN": 1.4}, {"member": "Al_Zr–Mg_Hf", "note": "-2 is never the stable charge. Its own record has further notes. HSE06's and r²SCAN's rest on an extended curve.", "HSE06": 1.54, "HISS": 1.74}, {"member": "Mg_Hf–Sc_Hf", "note": "-2 is never the stable charge. Its own record has further notes. r²SCAN's rests on an extended curve.", "DD-r²SCAN": 1.44, "HISS": 1.59}, {"member": "Mg_Hf–Ti_Hf", "note": "Its own record has further notes.", "HSE06": 1.15, "HISS": 1.29, "r²SCAN": 0.94}, {"member": "Ga_Hf–Mg_Hf", "note": "-2 is never the stable charge. Its own record has further notes.", "HSE06": 1.52, "DD-r²SCAN": 1.51}, {"member": "Mg_Hf–Sr_Hf", "note": "-3 is never the stable charge. Its own record has further notes. HSE06's, DD-r²SCAN's, HISS's and r²SCAN's rest on an extended curve.", "HSE06": 3.33, "DD-r²SCAN": 3.41, "HISS": 3.93, "r²SCAN": 2.64}, {"member": "Mg_Hf–Y_Hf", "note": "-2 is never the stable charge. Its own record has further notes. r²SCAN's rests on an extended curve.", "HSE06": 1.31, "DD-r²SCAN": 1.41, "HISS": 1.55, "r²SCAN": 1.11}, {"member": "La_Hf–Mg_Hf", "note": "-2 is never the stable charge. Its own record has further notes. r²SCAN's rests on an extended curve.", "HSE06": 1.44, "DD-r²SCAN": 1.5, "HISS": 1.64, "r²SCAN": 1.14}, {"member": "Mg_Hf–Ta_Hf", "note": "-3 is never the stable charge. Its own record has further notes. r²SCAN's rests on an extended curve.", "DD-r²SCAN": 1.27, "HISS": 1.37, "r²SCAN": 0.96}, {"member": "Mg_Hf–W_Hf", "note": "Its own record has further notes. HSE06's, DD-r²SCAN's and r²SCAN's rest on an extended curve.", "HSE06": 1.32, "DD-r²SCAN": 1.39, "HISS": 1.44, "r²SCAN": 1.2}]}, {"quantity": "the classical barrier to capturing an electron, in eV, where the level is in the gap and the curves give one under 2.5", "methods_and_checks": ["DFT, in supercells of 120 to 224 sites, with the screened hybrid HSE06, r²SCAN with 1/ε∞ of exact exchange (DD-r²SCAN), the middle-range hybrid HISS and plain r²SCAN. Each has its own band edges and its own curves, along the line between the two charges' minima. A small v is a vacancy. These missed their lab check: half of 16 in HSE06 were 0.12 to 2.3 eV where the measured activation energy is under 0.09, so a high one doesn't show that the real capture is slow."], "members": [{"member": "Mg_Hf–H_i", "note": "-2 is never the stable charge. Its own record has further notes. HSE06's, DD-r²SCAN's and HISS's rest on an extended curve."}, {"member": "Mg_Hf–N_O", "note": "It lies on site 4 of O's 4 kinds (2 Hf and 2 Zr at a mean 2.19 Å in the crystal). -2 is never the stable charge. Its own record has further notes."}, {"member": "Mg_Hf–Mg_Hf", "note": "-3 is never the stable charge. Its own record has further notes. HSE06's, DD-r²SCAN's, HISS's and r²SCAN's rest on an extended curve.", "HSE06": 0.07, "DD-r²SCAN": 0.02, "r²SCAN": 0.04}, {"member": "Al_Hf–Mg_Hf", "note": "-2 is never the stable charge. Its own record has further notes."}, {"member": "Al_Zr–Mg_Hf", "note": "-2 is never the stable charge. Its own record has further notes."}, {"member": "Mg_Hf–Sc_Hf", "note": "-2 is never the stable charge. Its own record has further notes."}, {"member": "Mg_Hf–Ti_Hf", "note": "Its own record has further notes.", "HSE06": 0.02, "r²SCAN": 0.01}, {"member": "Ga_Hf–Mg_Hf", "note": "-2 is never the stable charge. Its own record has further notes."}, {"member": "Mg_Hf–Sr_Hf", "note": "-3 is never the stable charge. Its own record has further notes. HSE06's, DD-r²SCAN's, HISS's and r²SCAN's rest on an extended curve.", "HSE06": 0.04, "DD-r²SCAN": 0.0, "HISS": 0.05, "r²SCAN": 0.01}, {"member": "Mg_Hf–Y_Hf", "note": "-2 is never the stable charge. Its own record has further notes."}, {"member": "La_Hf–Mg_Hf", "note": "-2 is never the stable charge. Its own record has further notes."}, {"member": "Mg_Hf–Ta_Hf", "note": "-3 is never the stable charge. Its own record has further notes."}, {"member": "Mg_Hf–W_Hf", "note": "Its own record has further notes. HSE06's, DD-r²SCAN's, HISS's and r²SCAN's rest on an extended curve.", "HSE06": 0.09, "DD-r²SCAN": 0.02, "HISS": 0.06}]}, {"quantity": "the classical barrier to capturing a hole, in eV, where the level is in the gap and the curves give one under 2.5", "methods_and_checks": ["DFT, in supercells of 120 to 224 sites, with the screened hybrid HSE06, r²SCAN with 1/ε∞ of exact exchange (DD-r²SCAN), the middle-range hybrid HISS and plain r²SCAN. Each has its own band edges and its own curves, along the line between the two charges' minima. A small v is a vacancy. These missed their lab check: half of 16 in HSE06 were 0.12 to 2.3 eV where the measured activation energy is under 0.09, so a high one doesn't show that the real capture is slow."], "members": [{"member": "Mg_Hf–H_i", "note": "-2 is never the stable charge. Its own record has further notes. r²SCAN's rests on an extended curve. In DD-r²SCAN the carrier moves to other atoms on the way to the valence band, and the curves follow it.", "r²SCAN": 0.08}, {"member": "Mg_Hf–N_O", "note": "It lies on site 4 of O's 4 kinds (2 Hf and 2 Zr at a mean 2.19 Å in the crystal). -2 is never the stable charge. Its own record has further notes. HSE06's and r²SCAN's rest on an extended curve."}, {"member": "Mg_Hf–Mg_Hf", "note": "-3 is never the stable charge. Its own record has further notes."}, {"member": "Al_Hf–Mg_Hf", "note": "-2 is never the stable charge. Its own record has further notes. HSE06's, DD-r²SCAN's, HISS's and r²SCAN's rest on an extended curve.", "HSE06": 0.02, "DD-r²SCAN": 0.08, "HISS": 0.05, "r²SCAN": 0.02}, {"member": "Al_Zr–Mg_Hf", "note": "-2 is never the stable charge. Its own record has further notes. HSE06's, DD-r²SCAN's, HISS's and r²SCAN's rest on an extended curve.", "HSE06": 0.0, "DD-r²SCAN": 0.06, "HISS": 0.04, "r²SCAN": 0.03}, {"member": "Mg_Hf–Sc_Hf", "note": "-2 is never the stable charge. Its own record has further notes. HSE06's, DD-r²SCAN's, HISS's and r²SCAN's rest on an extended curve.", "HSE06": 0.0, "DD-r²SCAN": 0.04, "HISS": 0.04, "r²SCAN": 0.02}, {"member": "Mg_Hf–Ti_Hf", "note": "Its own record has further notes. HSE06's is over 2.5."}, {"member": "Ga_Hf–Mg_Hf", "note": "-2 is never the stable charge. Its own record has further notes. HSE06's and DD-r²SCAN's rest on an extended curve.", "HSE06": 0.0, "DD-r²SCAN": 0.03}, {"member": "Mg_Hf–Sr_Hf", "note": "-3 is never the stable charge. Its own record has further notes.", "HSE06": 0.04, "DD-r²SCAN": 0.02, "HISS": 0.04}, {"member": "Mg_Hf–Y_Hf", "note": "-2 is never the stable charge. Its own record has further notes. HSE06's, DD-r²SCAN's, HISS's and r²SCAN's rest on an extended curve.", "HSE06": 0.0, "DD-r²SCAN": 0.04, "HISS": 0.04, "r²SCAN": 0.02}, {"member": "La_Hf–Mg_Hf", "note": "-2 is never the stable charge. Its own record has further notes. HSE06's, DD-r²SCAN's, HISS's and r²SCAN's rest on an extended curve.", "HSE06": 0.02, "DD-r²SCAN": 0.09, "HISS": 0.05, "r²SCAN": 0.0}, {"member": "Mg_Hf–Ta_Hf", "note": "-3 is never the stable charge. Its own record has further notes. HSE06's is over 2.5."}, {"member": "Mg_Hf–W_Hf", "note": "Its own record has further notes. HSE06's is over 2.5."}]}]}